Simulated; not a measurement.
{"formula": "SnS2O6F2", "space_group": "P2_1/c", "property": "surface energy and band edges", "of": {"face": "(0 0 1)", "termination": "O, with O at 0.63 Å, S at 1.01 Å, F at 1.17 Å, O at 2.33 Å, F at 2.92 Å and Sn at 4.04 Å beneath it as cut"}, "method": {"name": "r²SCAN+rVV10 on a slab, with HSE06 for the band edges that are marked so", "program": "dft", "known_error": "In our tests on ten faces, ionisation energies were on average 0.4 eV off in HSE06 and 0.8 in r²SCAN, and up to 1.1 and 1.7 too low (MgO), and seven faces' affinities 0.3 and 0.4 eV off on average, and up to 0.9 and 1.2; the surface energy is untested."}, "notes": ["The band edges are the crystal's own, and leave out the face's states in the gap.", "Layers, chains or molecules can stay where the learned potential left them, with forces under the limit, so the outer atoms' moves are unsure.", "The cut isn't flat, but goes round some atoms.", "The cut breaks 4.1 Sn–O (2.39 Å) bonds per nm², besides 4.1 Sn–O (2.66 Å) contacts, for the two new faces together.", "The slab is bare and stoichiometric. A learned potential (PET-OMat) chose its cut and starting positions, from which r²SCAN+rVV10 relaxed it, with its middle held. A reconstruction may have been missed.", "The values leave out spin–orbit coupling.", "The remaining notes are on the crystal's structure and ground state.", "The gap in r²SCAN+rVV10 is typically 20 to 30% too narrow, by our tests."], "caution": "Some of these results are doubtful; see the notes after them.", "values": {"surface_energy_J_per_m2": 0.39, "ionisation_energy_eV": 8.96, "electron_affinity_eV": 4.19, "ionisation_energy_hse06_eV": 9.5, "electron_affinity_hse06_eV": 3.88, "gap_at_face_eV": 4.29, "filled_surface_states_above_valence_top_eV": 0.17, "empty_surface_states_below_conduction_bottom_eV": 0.3, "tensile_surface_stress_averaged_over_directions_N_per_m": 0.2, "outer_atoms_move_out_from_slab_middle_A": {"O": -0.68}}, "structure": {"cell": {"a": 5.161, "b": 9.409, "c": 13.729, "beta": 111.14}, "sites": [["Sn", "4e", 0.011, 0.1982, 0.1669], ["S", "4e", 0.1571, 0.1855, 0.9302], ["S", "4e", 0.4556, 0.0066, 0.6885], ["O", "4e", -0.026, 0.0654, 0.9005], ["O", "4e", 0.1113, 0.2052, 0.3512], ["O", "4e", 0.2022, 0.2435, 0.033], ["O", "4e", 0.2454, 0.0886, 0.7116], ["O", "4e", 0.3236, 0.584, 0.8259], ["O", "4e", 0.461, 0.1168, 0.2421], ["F", "4e", 0.2925, 0.5617, 0.0795], ["F", "4e", 0.4531, 0.1251, 0.9425]], "relaxed_in": "r²SCAN+rVV10", "starting_structure": "a measured one from the Crystallography Open Database", "slab": {"atoms": 88, "thickness_A": 25.6, "surface_cell": {"a": 5.16, "b": 9.41, "gamma": 90.0}}}, "ground_state": {"method": "r²SCAN+rVV10", "program": "dft", "energy_above_hull_meV_per_atom": 47, "magnetic_order": "none"}, "notes_on_the_results": {"notes": ["Relaxing moves O atoms by up to 3.2 Å, so the values are of a face that has rearranged, and may no longer end as it was cut.", "The gap at the face isn't converged with thickness: a thinner slab's is at most 3.70 eV.", "The surface stress isn't converged with thickness: a thinner slab gives 0.6 N/m.", "Another cut of this face gives 0.29 J/m².", "The remaining notes are on the crystal's structure and ground state.", "Its volume ends 5% smaller than in the measured structure from which it began. The calculation leaves out thermal and zero-point expansion."]}, "run_times": {"this_property": ["The learned potential PET-OMat, first guess at the structure, which DFT may not use (44 atoms): 20 s on 4 vCPUs (AMD EPYC).", "The learned potential PET-OMat, screening and relaxations of candidate slabs, 4 runs: from 4.8 min (at most 128 atoms, 1 face) to 26 min (at most 200 atoms, 10 faces) on 16 vCPUs (AMD EPYC), summing to 47 min.", "r²SCAN+rVV10 relaxation in a fixed cell, 9 runs (cell with vacuum): from 33 s (44 atoms, 8 k-points, 9 steps) to 3.2 min (88 atoms, 8 k-points, 18 steps) on 16 vCPUs, summing to 15 min.", "r²SCAN+rVV10 single point, 13 runs: from 9 s (44 atoms, 6 k-points, cell with vacuum) to 3.7 min (220 atoms, 6 k-points, cell with vacuum) on 16 vCPUs, summing to 10 min.", "r²SCAN+rVV10 single point, 3 runs (44 atoms): from 26 s (24 k-points) to 74 s (12 k-points, cell with vacuum) on 4 vCPUs (Intel Xeon), summing to 2.8 min.", "r²SCAN+rVV10 single point with band energies, 5 runs: from 10 s (44 atoms, 16 k-points, bands at 1 k-point) to 3.5 min (220 atoms, 6 k-points, bands at 12 k-points, cell with vacuum) on 16 vCPUs, summing to 8.4 min.", "r²SCAN+rVV10 single point with band energies (44 atoms, 8 k-points, bands at 1 k-point): 13 s on 4 vCPUs (AMD EPYC).", "HSE06 single point with band energies (44 atoms, 8 k-points, bands at 3 k-points): 52 s on 16 vCPUs (AMD EPYC).", "HSE06 single point, 4 runs (cell with vacuum): from 48 s (44 atoms, 6 k-points) to 4.4 min (132 atoms, 2 k-points) on 16 vCPUs, summing to 7.0 min.", "Together these used 24 vCPU-hours.", "These runs were for 5 cuts of its faces together."]}}